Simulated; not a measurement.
{"material": "amorphous Ta₅₄Ge₂₆Ti₂₀ oxide", "nominal_atomic_percent": {"Ge": 7.95, "O": 69.42, "Ta": 16.51, "Ti": 6.12}, "how_its_cells_were_made": "The learned potential PET-MAD-S 1.6 cooled 6 melts of about 99 atoms (starting temperature 3900 to 4400 K) at 85 to 97 K/ps, with its pressure corrected to DFT's, to 45% of their starting temperature, and then to 300 K in a few ps. VASP, in r²SCAN+rVV10 without spin, then relaxed each glass's atoms and volume at 0 K. Springs kept the hot anions from pairing. So fast a quench leaves more disorder than a real glass has, and the composition may really crystallise or unmix.", "cell": "Number 2 of 6. One cell's values scatter about the glass's.", "atoms_in_the_cell": {"Ge": 8, "O": 68, "Ta": 16, "Ti": 6}, "structure": {"method": "A learned potential's quench, last relaxed in r²SCAN+rVV10 by our DFT code.", "cubic_cell_side_angstrom": 10.933, "positions_angstrom": {"Ge": [[3.27, 4.06, 1.21], [0.16, 7.87, 7.96], [9.14, 10.25, 7.02], [2.34, 8.29, 10.27], [10.55, 1.78, 8.02], [1.23, 5.3, 3.12], [8.69, 7.22, 10.08], [2.42, 9.65, 6.97]], "O": [[6.3, 6.21, 2.43], [0.98, 6.92, 2.59], [4.46, 5.2, 0.76], [6.29, 9.33, 8.99], [9.79, 1.99, 1.53], [1.51, 3.59, 5.97], [5.16, 6.96, 4.44], [9.24, 5.99, 6.56], [9.07, 0.82, 7.89], [8.25, 2.31, 3.39], [1.02, 8.6, 6.45], [1.8, 4.1, 8.57], [7.68, 7.0, 8.61], [5.49, 1.45, 4.78], [5.68, 5.59, 9.47], [3.62, 0.16, 2.54], [0.78, 1.05, 6.97], [0.13, 4.12, 2.41], [10.23, 3.43, 7.48], [5.48, 3.62, 3.08], [4.95, 10.62, 0.09], [2.8, 7.82, 4.73], [3.05, 2.12, 4.05], [6.71, 9.42, 1.83], [4.28, 4.87, 5.46], [10.02, 7.95, 4.42], [6.67, 3.82, 0.04], [1.39, 8.78, 8.85], [5.74, 6.84, 7.07], [7.08, 5.04, 5.33], [2.61, 10.64, 5.39], [6.01, 1.76, 9.02], [5.06, 9.52, 4.43], [10.44, 4.28, 10.4], [8.46, 8.84, 10.62], [1.33, 9.39, 3.34], [4.44, 3.52, 8.32], [7.49, 4.22, 7.95], [3.04, 5.97, 7.28], [1.8, 4.03, 0.23], [4.08, 8.37, 2.39], [1.5, 1.39, 0.95], [2.82, 4.68, 2.84], [3.37, 1.55, 9.91], [0.03, 1.72, 9.7], [9.32, 10.28, 2.55], [10.38, 6.96, 9.59], [1.8, 6.69, 10.72], [8.12, 6.02, 0.26], [7.6, 9.81, 6.28], [0.31, 1.66, 4.23], [7.49, 10.92, 4.02], [2.37, 9.72, 0.32], [9.94, 10.44, 5.46], [7.76, 0.41, 0.29], [2.94, 10.79, 8.17], [3.33, 2.15, 6.74], [9.63, 8.83, 7.9], [0.89, 5.78, 4.84], [5.31, 0.17, 7.09], [6.14, 1.16, 2.19], [3.88, 2.41, 1.38], [7.44, 8.22, 4.06], [3.85, 7.91, 9.51], [0.56, 6.11, 7.71], [6.06, 7.64, 10.9], [9.82, 4.03, 4.8], [3.87, 8.61, 6.96]], "Ta": [[10.05, 2.79, 3.37], [7.97, 0.79, 2.18], [6.07, 10.76, 5.43], [1.9, 1.68, 5.4], [6.74, 9.8, 10.84], [4.24, 1.33, 8.23], [10.73, 4.79, 6.27], [5.59, 7.58, 8.98], [6.19, 3.64, 9.19], [3.18, 9.56, 3.56], [5.95, 8.04, 2.9], [8.91, 9.48, 4.18], [4.0, 6.96, 6.04], [0.83, 5.31, 9.74], [5.67, 5.09, 4.2], [3.25, 0.52, 0.55]], "Ti": [[0.28, 2.55, 0.34], [4.77, 1.94, 3.11], [0.86, 7.82, 4.21], [7.54, 5.81, 7.07], [6.27, 5.65, 0.44], [2.98, 4.1, 7.22]]}}, "density": {"method": "The volume that VASP's r²SCAN+rVV10 gave after the learned potential's quench.", "known_error": "It was 4% from the measured density (root mean square) in 45 oxide glasses and dense films.", "g_per_cm3": 6.16}, "thermal_conductivity": {"method": "Calculated by the harmonic theory of Allen and Feldman, in r²SCAN+rVV10 without spin, by our plane-wave PAW DFT code. That relaxed the cell's atoms again at its volume, to 0.003 eV/Å, and found its force constants by perturbation theory, at 500 eV and Γ. They were interpolated to 4×4×4 wavevectors, with the long-ranged forces of the Born charges. A mode's diffusivity sums its couplings to the others by the heat flux, and we gave that sum's delta function a Gaussian's standard deviation of 1.2 meV, which is four spacings of the lower half of the modes. The modes have Bose–Einstein statistics, and the structure is frozen at every temperature. Anharmonicity, the long free paths of sound waves, any electrons' heat and a film's interfaces are left out.", "known_error": "It usually reads low, and it failed its check on films. For about 55 bulk oxide glasses at room temperature, it gave a median 0.8 of the measured value, and 0.65 to 1.1 for eight in ten. About a quarter of those were measured as diffusivities, which we multiplied by our own heat capacities. For 19 oxide and nitride films the median was 0.8 too, but that range was 0.5 to 1.6, and it predicted the changes between one laboratory's films no better than assuming none. In–Zn and In–Ga–Zn oxides read 0.45 to 0.75, and no oxide of Hf or Zr could be checked. Other temperatures are nearly unchecked, and the cold values can be much lower still, as Si₃N₄'s was at 100 K.", "at_300_k_w_per_m_k": 0.667, "along_x_y_and_z_at_300_k_w_per_m_k": [0.672, 0.678, 0.653], "by_temperature_w_per_m_k": {"100 K": 0.334, "150 K": 0.456, "200 K": 0.547, "250 K": 0.616, "300 K": 0.667, "400 K": 0.737, "500 K": 0.778, "600 K": 0.803}}, "dielectric_response": {"method": "Perturbation theory in r²SCAN+rVV10 by our DFT code, on a shifted 2×2×2 mesh, with the ions' part from the harmonic modes at Γ. One soft mode can dominate that part in a cell.", "known_error": "These weren't themselves checked against measurements. In 356 oxide cells both constants were a median 2% above those of a method in VASP, whose static constant erred by about 25% against measured oxides. That one was 1.6 to 1.8 times too high for five of nine films with much La or Zr, and only 0.4 to 0.6 of the four highest measured constants, those of Nb₂O₅, SrTa₂O₆, LaLuO₃ and a bismuth borate.", "electronic_dielectric_constant": 4.14, "static_dielectric_constant": 19.3, "mean_born_charges_e": {"Ge": 3.83, "O": -2.32, "Ta": 6.02, "Ti": 5.16}}, "run_times": ["r²SCAN+rVV10 relaxation, perturbation theory with a field and Allen–Feldman sums in our DFT code (98 atoms): 544 s on 16 vCPUs (AMD EPYC)."]}